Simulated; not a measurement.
{"formula": "Ag2Te", "space_group": "P-3m1", "property": "orbital make-up of the electronic states", "method": {"name": "r²SCAN+rVV10, with Löwdin's projections of the states", "program": "our DFT code", "known_error": "In our tests on 61 crystals, our DFT code and VASP agreed within 0.05 eV on a centre and 1 point on a share nine times in ten, but another choice of orbitals often changes a share by 10 to 60% of itself, and typically moves a centre by 0.1 eV, or by 0.3 for an early metal's d and 0.7 for a metal's p."}, "notes": ["Our DFT code projects the states on free atoms' orbitals, made orthogonal by Löwdin's method, and our own script averages over energy, so counts and shares are approximate.", "A shell's centre is the mean energy of the middle 80% of its filled states, over all its element's atoms, and its marks are the means around their 10% and 90% points. Its count includes its share of the bonds, so a formally empty shell has one too.", "Energies are from the valence-band top, and states are counted down to −12 eV, or −17 for Te 5s and Te 5p. A shell may have gaps between its marks, so its centre is a mean and needn't be a level. Weight in a distant band can pull a mark far out, and the centre too.", "The shares of the highest filled and the lowest empty state are means over any states that are degenerate with them. Those within 0.3 eV can differ, since a flatter band nearby can outweigh that state.", "These states are calculated without spin–orbit coupling, which would split Te 5p, and could mix or swap the make-up of the band edges.", "The remaining notes are on the crystal's structure and ground state.", "r²SCAN+rVV10 puts Cu's and Ag's filled d levels too high, so such a compound's gap is typically 0.6 to 1.1 eV too narrow, and can close.", "With spin–orbit coupling a gap in r²SCAN+rVV10 is usually too narrow, so it needn't be nearer the real one than the gap without."], "caution": "Some of these results are doubtful; see the notes after them.", "structure": {"cell": {"a": 4.694, "c": 7.403}, "sites": [["Ag", "2c", 0, 0, 0.2078], ["Ag", "2d", "1/3", "2/3", 0.0799], ["Te", "2d", "1/3", "2/3", 0.6963]], "relaxed_in": "r²SCAN+rVV10", "starting_structure": "a calculated one from the Alexandria database"}, "values": {"filled_shells": {"Ag 4d": {"electrons_per_atom": 9.9, "centre_eV": -4.7, "lower_mark_eV": -5.8, "upper_mark_eV": -3.4}, "Te 5s": {"electrons_per_atom": 1.9, "centre_eV": -11.49, "lower_mark_eV": -12.1, "upper_mark_eV": -6.7}, "Te 5p": {"electrons_per_atom": 4.6, "centre_eV": -2.95, "lower_mark_eV": -5.9, "upper_mark_eV": -0.8}}, "shares_within_0.3_eV_of_the_valence_band_top_percent": {"Te 5p": 76, "Ag 4d": 20, "the rest": 4}, "shares_within_0.3_eV_of_the_conduction_band_bottom_percent": {"Te 5p": 34, "Te 5s": 14, "Ag 4d": 6, "the rest": 45}, "shares_of_the_highest_filled_state_percent": {"Te 5p": 76, "Ag 4d": 20, "the rest": 4}, "shares_of_the_lowest_empty_state_percent": {"Te 5p": 31, "Te 5s": 23, "Ag 4d": 7, "the rest": 39}}, "ground_state": {"method": "r²SCAN+rVV10", "program": "our DFT code", "energy_above_hull_meV_per_atom": 15, "magnetic_order": "none"}, "notes_on_the_results": {"notes": ["At the conduction-band bottom the band is so light that few k-points lie near it, so the shares within 0.3 eV of it may be off by 10 points.", "The rest of the states lies in shells that aren't named, such as most elements' outer s, or in no orbital, as between the atoms. At the conduction-band bottom it is so large that the named shells are a poor description. Most metals' empty p shells aren't projected on, so their neighbours' counts and shares take in part of that weight.", "The remaining notes are on the crystal's structure and ground state.", "The crystal's relaxation began in space group C2/m with 6 atoms in the primitive cell, and ended within 0.03 Å of the higher symmetry of space group P-3m1.", "The crystal lies 15 meV per atom above another structure of this formula, a measured one (COD 2001429) in space group P2_1/c."]}, "run_times": {"this_property": ["Our DFT code, r²SCAN+rVV10 single point with density of states (6 atoms, 196 k-points, 1,568-point k-mesh for the density of states): 11 s on 16 vCPUs (AMD EPYC)."]}}